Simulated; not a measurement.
{"series": "The residual resistivity of TiSi2 (C49) with vacancies on sites of Si", "what_changes": "their number", "about": "These values are gathered from the members' own records, and the series may have further members that aren't given here. A pair of members is compared in the methods that have both. The methods disagree on it if two put it in opposite orders, each by more than any stated margin, and it's otherwise too close to tell if one is within that margin. Signs are counted likewise. A percentage is null where the mean size is within the margin. Agreement between methods doesn't show that they're right.", "quantities": [{"quantity": "the residual resistivity, in µΩ·cm", "methods_and_checks": ["The Kubo–Greenwood formula on plane-wave DFT in VASP, with our own extrapolation from an added scattering rate η to none, in three random supercells of about 200 sites, with their atoms at rest after relaxations by a learned potential and then PBEsol. The cells' scatter leaves a value unsure by several per cent or more, in all the methods alike, so close members' order is unsure. We didn't calculate whether a crystal would hold so much disorder. We compared about 680 of our results with about 3 defects for each 100 sites, in PBEsol, with the dilute limit by another method and program, which they needn't match exactly. In hosts with ample carriers, about 530 defects with no spin gave a median of 0.99 times that limit, with four fifths between 0.78 and 1.22 times, and all between 0.3 and 2.5. Another 70 weak scatterers, whose limit is under 5 µΩ·cm, gave 0.8 to 2.3 times, and 34 that were run with spin 0.2 to 1.9. In semimetals and other hosts with few carriers, 46 gave 0.1 to 3.3 times. That leaves out the cases that we call unresolved and ten whose guests lay in another place, and no larger amount was compared. The functionals share these errors, so their spread is no bound on them. This method narrowly passed its lab check on crystals. r²SCAN (or PBEsol, for three with moments) was off by a factor of 1.32 on average, where our limit for passing is 1.35, against the measured residual resistivities of 21 crystals with 2 to 26% of vacancies or solutes. It gave 0.6 to 1.3 times the measured value, but 3.5 times for one nitride whose perfect crystal is unstable. It put in the right order all ten pairs that differ only in amount, and whose measured values differ by over 20%. None had interstitials or exchanged atoms, and none was of NiAl, TiN, Ru, Mo, Rh or Ir."], "members": [{"member": "3.0 for each 100 of all its sites, which is 5% of its Si sites", "r²SCAN": 128.0, "PBEsol": 125.0, "LDA": 126.0}, {"member": "6.1 for each 100 of all its sites, which is 9% of its Si sites", "r²SCAN": 183.0, "PBEsol": 179.0, "LDA": 180.0}, {"member": "12.1 for each 100 of all its sites, which is 18% of its Si sites", "r²SCAN": 173.0, "PBEsol": 167.0, "LDA": 168.0}], "agreement": {"margin": 2.0, "all methods": {"on_each_member's_sign": {"agree": 3, "disagree": 0}, "on_each_pair's_order": {"agree": 3, "disagree": 0}}, "PBEsol against r²SCAN": {"on_each_member's_sign": {"agree": 3, "disagree": 0}, "on_each_pair's_order": {"agree": 3, "disagree": 0}, "mean_difference": -4.33, "mean_absolute_difference_as_percent_of_the_mean_size": 2.7, "mean_absolute_difference_in_changes_between_members_as_percent_of_their_mean_size": 5.5}, "LDA against r²SCAN": {"on_each_member's_sign": {"agree": 3, "disagree": 0}, "on_each_pair's_order": {"agree": 3, "disagree": 0}, "mean_difference": -3.33, "mean_absolute_difference_as_percent_of_the_mean_size": 2.1, "mean_absolute_difference_in_changes_between_members_as_percent_of_their_mean_size": 5.5}}}]}